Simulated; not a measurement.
{"formula": "Hf3Rh2CuAl3", "space_group": "P-62m", "property": "orbital make-up of the electronic states", "method": {"name": "r²SCAN, with Löwdin's projections of the states", "program": "our DFT code", "known_error": "In our tests on 61 crystals, our DFT code and VASP agreed within 0.05 eV on a centre and 1 point on a share nine times in ten, but another choice of orbitals often changes a share by 10 to 60% of itself, and typically moves a centre by 0.1 eV, or by 0.3 for an early metal's d and 0.7 for a metal's p."}, "notes": ["Our DFT code projects the states on free atoms' orbitals, made orthogonal by Löwdin's method, and our own script averages over energy, so counts and shares are approximate.", "A shell's centre is the mean energy of the middle 80% of its filled states, over all its element's atoms, and its marks are the means around their 10% and 90% points. Its count includes its share of the bonds, so a formally empty shell has one too.", "Energies are from the Fermi level, and states are counted down to −12 eV, or −17 for Hf 5d and Al 3p. A shell may have gaps between its marks, so its centre is a mean and needn't be a level. Weight in a distant band can pull a mark far out, and the centre too.", "Densities of states are of both spins, and are converged to about 5%, except beside narrow peaks and in dips. Those at the Fermi level are averaged over about 0.1 eV, so beside a steep edge they take in its tail.", "The rest of the states lies in shells that aren't named, such as most elements' outer s, or in no orbital, as between the atoms. Most metals' empty p shells aren't projected on, so their neighbours' counts and shares take in part of that weight.", "These states are calculated without spin–orbit coupling, which would split Hf 5d."], "structure": {"cell": {"a": 7.179, "c": 3.339}, "sites": [["Hf", "3f", 0.4009, 0, 0], ["Rh", "2d", "1/3", "2/3", 0.5], ["Cu", "1a", 0, 0, 0], ["Al", "3g", 0.7438, 0, 0.5]], "relaxed_in": "r²SCAN", "starting_structure": "a calculated one from the Open Quantum Materials Database"}, "values": {"filled_shells": {"Hf 5d": {"electrons_per_atom": 3.0, "centre_eV": -2.74, "lower_mark_eV": -5.5, "upper_mark_eV": -0.6}, "Rh 4d": {"electrons_per_atom": 8.3, "centre_eV": -3.2, "lower_mark_eV": -4.5, "upper_mark_eV": -1.5}, "Cu 3d": {"electrons_per_atom": 9.7, "centre_eV": -4.15, "lower_mark_eV": -5.0, "upper_mark_eV": -3.2}, "Al 3p": {"electrons_per_atom": 2.4, "centre_eV": -3.23, "lower_mark_eV": -6.7, "upper_mark_eV": -0.7}}, "states_at_the_fermi_level_per_eV_per_atom": 0.25, "mean_states_per_eV_per_atom_in_ranges_from_the_fermi_level": {"−1.5 to 0 eV": 0.55, "−0.3 to 0 eV": 0.36, "0 to 0.3 eV": 0.23, "0 to 1.5 eV": 0.45}, "shares_at_the_fermi_level_percent": {"Hf 5d": 41, "Rh 4d": 25, "Al 3p": 16, "Cu 3d": 2, "the rest": 15}, "states_at_the_fermi_level_per_eV_per_atom_of_its_element": {"Hf 5d": 0.31, "Rh 4d": 0.28, "Cu 3d": 0.045, "Al 3p": 0.12}}, "ground_state": {"method": "r²SCAN", "program": "our DFT code", "energy_above_hull_meV_per_atom": 4, "magnetic_order": "none"}, "notes_on_the_results": {"notes": ["Within 1.5 eV of the Fermi level the density of states, per eV and atom and averaged over about 0.1 eV, is highest (0.70) at +0.90 eV. It stays above half of that from +0.33 to +1.33 eV. Within 1.5 eV of the Fermi level it is lowest (0.22) at +0.10 eV."]}, "run_times": {"this_property": ["Our DFT code, r²SCAN single point with density of states (9 atoms, 396 k-points, 2,420-point k-mesh for the density of states): 26 s on 16 vCPUs (AMD EPYC)."]}}